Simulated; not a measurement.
{"formula": "Cu(SCN)2", "space_group": "P-1", "property": "surface energy and band edges", "of": {"face": "(1 0 0)", "termination": "S, with C at 0.35 Å beneath it as cut"}, "method": {"name": "r²SCAN+rVV10 on a slab, with HSE06 for the band edges that are marked so", "program": "dft", "known_error": "Magnets with a gap are untested, and on ten faces of other crystals ionisation energies were on average 0.8 eV too low in r²SCAN and 0.4 eV off in HSE06, and up to 1.7 and 1.1 too low."}, "notes": ["The slab was started in the crystal's magnetic order, and no other was tried at the face.", "Layers, chains or molecules can stay where the learned potential left them, with forces under the limit, so the outer atoms' moves are unsure.", "The moments are sizes, for each element's outermost atoms, however deep those lie. Each is within a sphere whose radius is about 0.4 of its atom's shortest bond, so a change in that bond at the face changes the value by that alone.", "The cut breaks no bond between nearest neighbours.", "The slab's atoms weren't shaken in DFT, so any distortion that orders the orbitals at the face may have been missed. In our tests with a U on six faces whose ions have a choice of orbitals, shaking lowered two surface energies, by 12 and 23%.", "The slab is bare and stoichiometric. A learned potential (PET-OMat) chose its cut and starting positions, from which r²SCAN+rVV10 relaxed it, with its middle held. A reconstruction may have been missed.", "The remaining notes are on the crystal's structure and ground state.", "Without a U, the gap in r²SCAN+rVV10 of a compound with moments on an open d shell can be several times too narrow.", "r²SCAN+rVV10 can choose the wrong magnetic order, or give one to a crystal that really has none."], "values": {"surface_energy_J_per_m2": 0.17, "ionisation_energy_eV": 6.44, "electron_affinity_eV": 5.54, "ionisation_energy_hse06_eV": 7.1, "electron_affinity_hse06_eV": 4.83, "gap_at_face_eV": 0.9, "tensile_surface_stress_averaged_over_directions_N_per_m": 0.1, "outer_atoms_move_out_from_slab_middle_A": {"S": 0.03}, "moment_within_spheres_of_topmost_atoms_μB": {"Cu": 0.47}, "their_moment_within_spheres_in_the_crystal_μB": {"Cu": 0.48}}, "structure": {"cell": {"a": 3.829, "b": 5.47, "c": 6.006, "alpha": 79.43, "beta": 85.27, "gamma": 71.05}, "sites": [["Cu", "1a", 0, 0, 0], ["C", "2i", 0.2268, 0.513, 0.7868], ["N", "2i", 0.1621, 0.7196, 0.8379], ["S", "2i", 0.3232, 0.2249, 0.7145]], "relaxed_in": "r²SCAN+rVV10", "starting_structure": "a measured one from the Crystallography Open Database", "slab": {"atoms": 70, "thickness_A": 18.1, "surface_cell": {"a": 7.34, "b": 8.83, "gamma": 95.4}}}, "ground_state": {"method": "r²SCAN+rVV10", "program": "dft", "energy_above_hull_meV_per_atom": 341, "magnetic_order": "antiferromagnetic"}, "run_times": {"this_property": ["The learned potential PET-OMat, first guess at the structure, which DFT may not use (14 atoms): 10 s on 4 vCPUs (AMD EPYC).", "The learned potential PET-OMat, screening and relaxations of candidate slabs, 3 runs (at most 96 atoms): from 84 s (1 face) to 8.8 min (14 faces) on 16 vCPUs, summing to 12 min.", "r²SCAN+rVV10 relaxation in a fixed cell (28 atoms, 12 k-points, spin-polarised, cell with vacuum, 5 steps): 16 s on 16 vCPUs (AMD EPYC).", "r²SCAN+rVV10 single point, 12 runs (spin-polarised): from 7 s (14 atoms, 144 k-points) to 56 s (42 atoms, 24 k-points, cell with vacuum) on 16 vCPUs, summing to 5.0 min.", "r²SCAN+rVV10 relaxation in a fixed cell, 5 runs (spin-polarised, cell with vacuum): from 28 s (70 atoms, 9 k-points, 2 steps) to 74 s (42 atoms, 9 k-points, 5 steps) on 16 vCPUs, summing to 4.4 min.", "r²SCAN+rVV10 single point with band energies, 5 runs (spin-polarised): from 7 s (14 atoms, 36 k-points, bands at 1 k-point) to 2.2 min (84 atoms, 15 k-points, bands at 17 k-points, cell with vacuum) on 16 vCPUs, summing to 4.6 min.", "HSE06 single point with band energies (14 atoms, 36 k-points, bands at 3 k-points, spin-polarised): 31 s on 16 vCPUs (Intel Xeon).", "HSE06 single point, 3 runs (spin-polarised, cell with vacuum): from 48 s (28 atoms, 9 k-points) to 4.0 min (56 atoms, 6 k-points) on 16 vCPUs, summing to 8.4 min.", "Together these used 9.5 vCPU-hours.", "These runs were for 3 cuts of its faces together."]}}